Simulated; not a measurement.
{"formula": "Na8As2Se", "space_group": "C2/m", "property": "orbital make-up of the electronic states", "method": {"name": "r²SCAN+rVV10, with Löwdin's projections of the states", "program": "our DFT code", "known_error": "In our tests on 61 crystals, our DFT code and VASP agreed within 0.05 eV on a centre and 1 point on a share nine times in ten, but another choice of orbitals often changes a share by 10 to 60% of itself, and typically moves a centre by 0.1 eV, or by 0.3 for an early metal's d and 0.7 for a metal's p."}, "notes": ["Our DFT code projects the states on free atoms' orbitals, made orthogonal by Löwdin's method, and our own script averages over energy, so counts and shares are approximate.", "A shell's centre is the mean energy of the middle 80% of its filled states, over all its element's atoms, and its marks are the means around their 10% and 90% points. Its count includes its share of the bonds, so a formally empty shell has one too.", "Energies are from the valence-band top, and states are counted down to −17 eV. A shell may have gaps between its marks, so its centre is a mean and needn't be a level. Weight in a distant band can pull a mark far out, and the centre too.", "The shares of the highest filled and the lowest empty state are means over any states that are degenerate with them. Those within 0.3 eV can differ, since a flatter band nearby can outweigh that state.", "These states are calculated without spin–orbit coupling, which would split Se 4p."], "caution": "Some of these results are doubtful; see the notes after them.", "structure": {"cell": {"a": 17.095, "b": 4.902, "c": 6.898, "beta": 113.21}, "sites": [["Na", "4i", 0.1038, 0, 0.4379], ["Na", "4i", 0.1668, 0, 0.9439], ["Na", "4i", 0.2892, 0, 0.7003], ["Na", "4i", 0.4847, 0, 0.2357], ["As", "4i", 0.3317, 0, 0.3266], ["Se", "2a", 0, 0, 0]], "relaxed_in": "r²SCAN+rVV10", "starting_structure": "a calculated one from the Alexandria database"}, "values": {"filled_shells": {"As 4s": {"electrons_per_atom": 1.8, "centre_eV": -9.03, "lower_mark_eV": -9.2, "upper_mark_eV": -8.5}, "As 4p": {"electrons_per_atom": 4.8, "centre_eV": -0.85, "lower_mark_eV": -1.8, "upper_mark_eV": -0.3}, "Se 4p": {"electrons_per_atom": 5.3, "centre_eV": -2.48, "lower_mark_eV": -2.9, "upper_mark_eV": -1.3}}, "shares_within_0.3_eV_of_the_valence_band_top_percent": {"As 4p": 93, "Se 4p": 2, "the rest": 5}, "shares_within_0.3_eV_of_the_conduction_band_bottom_percent": {"As 4s": 20, "As 4p": 11, "Se 4p": 2, "the rest": 68}, "shares_of_the_highest_filled_state_percent": {"As 4p": 97, "the rest": 3}, "shares_of_the_lowest_empty_state_percent": {"As 4s": 23, "the rest": 77}}, "ground_state": {"method": "r²SCAN+rVV10", "program": "our DFT code", "energy_above_hull_meV_per_atom": 27, "magnetic_order": "none"}, "notes_on_the_results": {"notes": ["The rest of the states lies in shells that aren't named, such as most elements' outer s, or in no orbital, as between the atoms. At the conduction-band bottom it is so large that the named shells are a poor description. Most metals' empty p shells aren't projected on, so their neighbours' counts and shares take in part of that weight.", "The remaining notes are on the crystal's structure and ground state.", "At its size, the gap in r²SCAN+rVV10 is typically 20 to 40% too narrow, by our tests, and can be under half the real one."]}, "run_times": {"this_property": ["Our DFT code, r²SCAN+rVV10 single point with density of states (11 atoms, 180 k-points, 1,296-point k-mesh for the density of states): 21 s on 16 vCPUs (AMD EPYC)."]}}